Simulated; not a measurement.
{"formula": "MgPt3In5", "space_group": "C2/c", "property": "electric field gradients and quadrupole couplings", "method": {"name": "r²SCAN", "program": "dft", "known_error": "These runs use's own PAW data, which differ from the ground state's."}, "notes": ["The gradients are for atoms at rest. Vzz is the tensor's principal value of largest size. A coupling is the size of eQVzz/h, for the isotope's tabulated quadrupole moment Q (Stone, IAEA, INDC(NDS)-0833, 2021). A site's number counts its element's sites in the structure's order.", "Spin–orbit coupling is left out, which can move the gradients at and beside Pt and In. In our tests it moved some heavy elements' by next to nothing, and Bi's in Bi₂Se₃ by over half."], "caution": "Some of these results are doubtful; see the notes after them.", "values": {"sites": {"Mg": {"Vzz_1e21_V_per_m2": -0.14, "asymmetry": 0.97, "isotope": "25Mg", "quadrupole_coupling_size_MHz": 0.675, "highest_NQR_line_MHz": 0.179}, "Pt1": {"Vzz_1e21_V_per_m2": 7.82, "asymmetry": 0.12, "Vzz_axis": "towards a neighbouring Mg"}, "Pt2": {"Vzz_1e21_V_per_m2": 4.16, "asymmetry": 0.66, "Vzz_axis": "along its bonds to In and Mg"}, "In1": {"Vzz_1e21_V_per_m2": -3.09, "asymmetry": 0.05, "isotope": "115In", "quadrupole_coupling_size_MHz": 57.7, "highest_NQR_line_MHz": 9.62}, "In2": {"Vzz_1e21_V_per_m2": 1.84, "asymmetry": 0.74, "isotope": "115In", "quadrupole_coupling_size_MHz": 34.4, "highest_NQR_line_MHz": 5.47}, "In3": {"Vzz_1e21_V_per_m2": 3.02, "asymmetry": 0.52, "isotope": "115In", "quadrupole_coupling_size_MHz": 56.4, "highest_NQR_line_MHz": 9.19}}}, "structure": {"cell": {"a": 14.252, "b": 6.388, "c": 9.019, "beta": 108.45}, "sites": [["Mg", "4e", 0, 0.2516, 0.25], ["Pt", "4a", 0, 0, 0], ["Pt", "8f", 0.1671, 0.4995, 0.8335], ["In", "4e", 0, 0.7498, 0.25], ["In", "8f", 0.165, 0.25, 0.5803], ["In", "8f", 0.1649, 0.2516, 0.0845]], "relaxed_in": "r²SCAN", "starting_structure": "a calculated one from the Alexandria database"}, "ground_state": {"method": "r²SCAN", "program": "dft", "energy_above_hull_meV_per_atom": 0, "magnetic_order": "none"}, "notes_on_the_results": {"notes": ["At Pt1, a coarser mesh of k-points changes the gradient by 11%.", "At Pt2, a coarser mesh of k-points changes the gradient by 24%.", "By Löwdin's projections in the DFT code, Pt1's d orbitals hold 9.20 electrons, and dxy + dx²−y² − (dxz + dyz)/2 − dz² is −0.11, with z along the axis of Vzz; Pt2's d orbitals hold 9.16 electrons, and dxy + dx²−y² − (dxz + dyz)/2 − dz² is −0.06, with z along the axis of Vzz. These counts move charge from anions to cations, so they compare only between sites with like neighbours, and to about 0.03 electron. A positive imbalance makes Vzz more positive, but uneven p orbitals, which aren't counted, often outweigh it.", "The gradient at Pt1 and Pt2 is what is left of large parts that cancel.", "At Mg, In1, In2 and In3, a coarser mesh of k-points may change the gradient by up to a quarter, or by 0.04 × 10²¹ V/m² where it is small.", "We haven't compared a gradient at Pt1 and Pt2 with measurement, so the known error doesn't cover it.", "Where the asymmetry is near 1, Vzz's sign and axis say little."]}, "run_times": {"this_property": ["r²SCAN single point with electric field gradients (18 atoms, 480 k-points): 31 s on 16 vCPUs (Intel Xeon).", "r²SCAN single point with electric field gradients on a coarser k-mesh as a check (18 atoms, 240 k-points): 2.3 min on 4 vCPUs (Intel Xeon).", "r²SCAN single point (18 atoms, 240 k-points): 33 s on 16 vCPUs (AMD EPYC).", "Together these used 26 vCPU-minutes."]}}